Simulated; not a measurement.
{"film": "amorphous In–Ga–Zn oxide (In:Ga:Zn = 1:2:1)", "defect": "an oxygen vacancy", "method": "Plane-wave PAW DFT in VASP 6.6.1, with the potentials In_d, Ga_d_GW, Zn, O and H, at 450 eV, in a periodic amorphous cell of about 72 metal atoms, made self-consistent at the one k-point (¼, ¼, ¼). Each run begins with a rough one in PBEsol, which in a charged cell gives a BRMIX warning, as it starts from neutral atoms. Every run is a single point at a structure that r²SCAN relaxed in our DFT code, in a cell that a learned potential had quenched. A defect's structure is a minimum from a search about one site. It needn't be the lowest there, nor its charge the stable one. The cell has one defect for about 100 O, and a uniform background cancels any charge. Its O are matched to the perfect film's by the least movement, which also names any vacant site, and a distance from the defect is from the nearest of that site and its H. r²SCAN and LAK are meta-GGAs, and HSE06 is a screened hybrid. A quadrupole coupling, as NMR sees it, is C_Q = eQV_zz/h, where V_zz is the largest principal value in size of the electric field gradient at the nucleus, with the atoms at rest and no spin. η is that tensor's asymmetry, from 0 to 1, and near 1 the sign of C_Q means little. Q is 2.85783 for ²H, −25.58 for ¹⁷O, 772 for ¹¹⁵In, 107 for ⁷¹Ga and 122 for ⁶⁷Zn, in mb (Pyykkö, Mol. Phys. 116, 1328, 2018), the last good to 8%. The cores are frozen, so their polarisation is left out. The atoms described are any H, any hydroxyl's O, the nearest metal to any H on metal and, where electrons are trapped, the nearby metal or pair of metals whose spheres gain most s electrons in r²SCAN. Beside an H, those must also match the metals that hold the electrons in our DFT code. If that leaves no O or no metal, the most changed one is added, which is that within 4 Å whose 1s level the defect moves most, up or down. In, Ga and Zn count as bonded to O within 2.65, 2.35 and 2.5 Å, and to H within 2.45, 2.2 and 2.25, and H to O within 1.3.", "film's_making": "The film is modelled by 8 cubic, periodic and stoichiometric cells of 171 atoms, with no surface and no hydrogen of their own. A learned potential cooled each from a melt, at 10 K/ps from 1,900 to 700 K, at no pressure. r²SCAN relaxed the cells to zero pressure, though a cube keeps a shear stress of about 1 GPa, and aged them: it put a vacancy (neutral, and +2) or a proton at each O, or a hydride beside each metal atom, relaxed, undid that and relaxed again, and kept any form that was over 0.04 eV lower with no O–O or metal–metal bond. A wider search can still find lower ones. A sputtered or ALD film isn't made so, and its structure may differ.", "known_errors": "Against PySCF's r²SCAN with all electrons in 11 small molecules, the gradients at In, Ga and Zn were on average 10 to 12% too small with the usual potentials, and 2 to 4% with semicore ones, which free the next s and p shells. With either they were about 4% too small at O, and 3% too large at H. In four cells of amorphous InGaZnO₄, semicore potentials raised In's by 10%, Ga's by 9% and Zn's by 4%. No value here is corrected for that. In five defects' cells with the usual potentials, a cutoff of 600 eV or four k-points moved an element's in r²SCAN by under 1% on average. No larger cell was tried, and no second code has repeated a film.", "lab_check": "Against seven measured couplings of Zn, Ga and O in crystalline oxides and hydroxides, r²SCAN's median miss was 20%, which misses our bar of 15%, LAK's 20% and HSE06's 18%. r²SCAN's were 20 to 26% too small at three Ga, 43% at the one Zn, and up to 17% too large at three O. With semicore potentials, which we tried afterwards, its median miss was 18%. We found none at In or H, or in a film.", "series": "Quadrupole couplings: oxygen vacancies in amorphous In–Ga–Zn oxide (In:Ga:Zn = 1:2:1)", "cell": {"name": "cell 6, site 110", "atoms_with_no_defect": "In18 Ga36 Zn18 O99", "side_Å": 13.02, "film's_density_g/cm³": 5.66}, "charge": "0", "metals_about_the_vacant_site_in_the_perfect_film": "InGaZn", "atoms_within_4_Å_of_the_defect_or_described_below,_by_their_numbers_in_this_cell,_xyz_in_Å": "the vacant site: 0.00 0.00 0.00; In 5: 0.65 0.60 -0.89; Ga 41: -0.65 -1.57 -0.11; O 81: 0.42 2.67 -0.30; O 116: -0.92 -2.08 1.65; O 146: -2.48 0.94 -0.97; O 111: 0.56 -2.80 -0.94; O 79: -0.31 1.25 -2.79; O 131: 2.60 0.60 -1.57; O 82: -1.44 1.62 2.22; O 153: -2.32 -1.91 -0.88; Zn 61: -1.45 2.47 -1.50; In 11: -3.05 1.15 0.98; O 93: 3.04 -1.44 0.68; Zn 67: -0.25 3.12 1.54; In 1: -1.49 -0.59 3.14; Ga 42: -2.95 -0.53 -1.96; Ga 30: 2.44 -2.66 -0.56; O 94: 0.54 -0.01 3.65", "about_this_form": ["The film doesn't go back once this defect is undone, so its changes include a lasting rearrangement."], "nuclei": [{"nucleus": "¹⁷O of atom 93", "is": "the most changed O within 4 Å", "neighbours_(and_how_many_O_each_metal_has)": "Ga at 1.85 Å (4 O), Ga at 1.86 Å (4 O), Zn at 2.03 Å (4 O)", "from_the_defect_Å": 3.43, "in_the_perfect_film": "Ga at 1.90 Å (4 O), Ga at 1.94 Å (4 O), Zn at 2.11 Å (4 O), In at 2.39 Å (5 O)", "moved_from_there_Å": 0.27, "in_the_perfect_film_in_r²SCAN": {"C_Q_MHz": 2.5, "η": 0.67}, "C_Q_MHz": {"r²SCAN": 5.38, "LAK": 5.04, "HSE06": 5.54}, "η": {"r²SCAN": 0.49, "LAK": 0.51, "HSE06": 0.5}}, {"nucleus": "¹¹⁵In of atom 5", "is": "a metal with a share of the trapped electrons", "neighbours": "O at 2.07, 2.16 and 2.23 Å; nearest metal Ga at 2.64 Å", "from_the_defect_Å": 1.25, "in_the_perfect_film": "O at 2.06, 2.07, 2.13, 2.22 and 2.39 Å; nearest metal Zn at 2.96 Å", "moved_from_there_Å": 1.83, "s_electrons_gained_in_r²SCAN": 0.18, "in_the_perfect_film_in_r²SCAN": {"C_Q_MHz": -323, "η": 0.18}, "C_Q_MHz": {"r²SCAN": -396, "LAK": -403, "HSE06": -417}, "η": {"r²SCAN": 0.76, "LAK": 0.73, "HSE06": 0.74}}, {"nucleus": "⁷¹Ga of atom 41", "is": "a metal with a share of the trapped electrons", "neighbours": "O at 1.86, 1.87 and 1.92 Å; nearest metal In at 2.64 Å", "from_the_defect_Å": 1.7, "in_the_perfect_film": "O at 1.81, 1.83, 1.83 and 1.89 Å; nearest metal Ga at 3.04 Å", "moved_from_there_Å": 0.14, "s_electrons_gained_in_r²SCAN": 0.07, "in_the_perfect_film_in_r²SCAN": {"C_Q_MHz": 14.4, "η": 0.41}, "C_Q_MHz": {"r²SCAN": -13.5, "LAK": -14.5, "HSE06": -13.9}, "η": {"r²SCAN": 0.76, "LAK": 0.69, "HSE06": 0.79}}], "other_atoms_within_4_Å": {"columns": "the atom (and its neighbours), its distance from the defect in Å, C_Q in MHz in the perfect film in r²SCAN, the same here in r²SCAN, LAK and HSE06, and η here in r²SCAN", "rows": ["O 81 (In2Zn2) 2.72 -1.94 3.59 3.34 3.78 0.90", "O 116 (InGa2) 2.81 5.80 6.20 5.79 6.40 0.31", "O 146 (InGaZn) 2.82 4.98 5.79 5.38 5.98 0.34", "O 111 (Ga3) 3.01 6.32 6.38 6.05 6.56 0.22", "O 79 (InGaZn2, was GaZn2) 3.08 5.15 4.22 -4.02 4.39 0.97", "O 131 (InGaZn) 3.09 4.75 4.53 4.20 4.72 0.74", "O 82 (In2Zn2) 3.10 1.69 1.88 1.73 1.95 0.14", "O 153 (Ga3) 3.13 5.73 5.45 5.08 5.65 0.44", "Zn 61 (5 O, was 4 O) 3.23 24.7 25.4 26.0 25.8 0.55", "In 11 (4 O, was 5 O) 3.40 -162 -210 -207 -223 0.86", "Zn 67 (4 O, was 5 O) 3.49 8.4 13.2 13.6 13.5 0.75", "In 1 (6 O) 3.53 199 225 223 235 0.43", "Ga 42 (4 O) 3.58 21.0 22.7 22.5 23.3 0.43", "Ga 30 (4 O) 3.66 14.5 14.4 14.3 14.8 0.49", "O 94 (InGa2) 3.69 -3.80 4.96 4.55 5.19 0.83"]}, "run_times": ["r²SCAN ground state, with core levels and field gradients, in VASP, 2 runs (170 to 171 atoms): 832 to 1,251 s each on 16 vCPUs (AMD EPYC).", "LAK ground state, with core levels and field gradients, in VASP (170 atoms): 967 s on 16 vCPUs (AMD EPYC).", "HSE06 ground state, with core levels and field gradients, in VASP (170 atoms): 4,197 s on 16 vCPUs (AMD EPYC)."]}